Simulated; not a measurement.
{"formula": "Ag3P11", "space_group": "Cm", "property": "surface energy and band edges", "of": {"face": "(2 0 -1)", "terminations": ["Ag, with P at 0.37 Å beneath it as cut", "2 P, with Ag at 2.00 Å beneath it as cut"]}, "method": {"name": "r²SCAN on a slab, with HSE06 for the band edges that are marked so", "program": "dft", "known_error": "In our tests on ten faces, ionisation energies were on average 0.4 eV off in HSE06 and 0.8 in r²SCAN, and up to 1.1 and 1.7 too low (MgO), and seven faces' affinities 0.3 and 0.4 eV off on average, and up to 0.9 and 1.2; the surface energy is untested."}, "notes": ["The band edges given are the crystal's own.", "Broken P–P bonds may be left dangling, and a face that rebonds can have a far lower energy and other band edges.", "The surface stress is rough: in our test on one face of a metal, it went from 0.8 to 1.9 N/m with the mesh and the thickness.", "The cut breaks 3.9 Ag–P (2.53 to 2.54 Å) and 3.9 P–P (2.21 Å) bonds per nm², for the two new faces together.", "The slab's two sides differ, so its energy and stress are their means, and any pair of numbers is in the order of the terminations.", "The slab is bare and stoichiometric. A learned potential (PET-OMat) chose its cut and starting positions, from which r²SCAN relaxed it, with its middle held. A reconstruction may have been missed."], "caution": "Some of these results are doubtful; see the notes after them.", "structure": {"cell": {"a": 13.049, "b": 7.587, "c": 6.637, "beta": 118.92}, "sites": [["Ag", "2a", 0, 0, 0], ["Ag", "2a", 0.2921, 0, 0.0269], ["Ag", "2a", 0.589, 0, 0.7982], ["P", "2a", 0.0832, 0, 0.7245], ["P", "2a", 0.4917, 0, 0.0485], ["P", "2a", 0.8104, 0, 0.0399], ["P", "4b", 0.0209, 0.2443, 0.5272], ["P", "4b", 0.0802, 0.2713, 0.2622], ["P", "4b", 0.2627, 0.3507, 0.498], ["P", "4b", 0.3333, 0.2775, 0.2676]], "relaxed_in": "r²SCAN", "starting_structure": "a measured one from the Crystallography Open Database", "slab": {"atoms": 42, "thickness_A": 17.0, "surface_cell": {"a": 7.59, "b": 7.69, "gamma": 119.6}}}, "values": {"mean_surface_energy_J_per_m2": 0.69, "ionisation_energy_eV": [5.0, 4.81], "electron_affinity_eV": [4.04, 3.84], "ionisation_energy_hse06_eV": [5.24, 4.97], "electron_affinity_hse06_eV": [3.8, 3.53], "work_function_eV": [5.16, 4.96], "mean_tensile_surface_stress_averaged_over_directions_N_per_m": 0.4, "outer_atoms_move_out_from_slab_middle_A": [{"Ag": -0.39}, {"P": 0.01}]}, "ground_state": {"method": "r²SCAN", "program": "dft", "energy_above_hull_meV_per_atom": 0, "magnetic_order": "none"}, "notes_on_the_results": {"notes": ["The slab has no gap, because its faces have states of their own or charge passes between them. Moments or a larger reconstruction could open a gap and lower the energy.", "In the slab's middle the Fermi level lies 0.2 eV under the crystal's gap. In a thick crystal, charge would pass between the face and the inside and bend the bands, so the ionisation energy and the affinity may be too low by about as much.", "HSE06 was run on a mesh that is coarse for a slab with no gap, so its band edges are less sure.", "Another cut of this face gives 0.51 J/m², as the mean of its two sides.", "The remaining notes are on the crystal's structure and ground state.", "At its size, the gap in r²SCAN is typically 20 to 40% too narrow, by our tests, and can be under half the real one."]}, "run_times": {"this_property": ["The learned potential PET-OMat, first guess at the structure, which DFT may not use (14 atoms): 11 s on 4 vCPUs (AMD EPYC).", "The learned potential PET-OMat, screening and relaxations of candidate slabs, 4 runs (at most 128 atoms): from 66 s (1 face) to 8.0 min (13 faces) on 16 vCPUs, summing to 12 min.", "r²SCAN single point, 33 runs: from 13 s (28 atoms, 12 k-points, cell with vacuum) to 10 min (140 atoms, 32 k-points, cell with vacuum) on 16 vCPUs, summing to 79 min.", "r²SCAN single point, 6 runs: from 19 s (14 atoms, 96 k-points) to 37 s (28 atoms, 9 k-points, cell with vacuum) on 4 vCPUs (AMD EPYC), summing to 3.0 min.", "r²SCAN relaxation in a fixed cell, 11 runs (cell with vacuum): from 26 s (28 atoms, 9 k-points, 7 steps) to 12 min (140 atoms, 15 k-points, 7 steps) on 16 vCPUs (AMD EPYC), summing to 25 min.", "HSE06 single point with band energies (14 atoms, 48 k-points, bands at 2 k-points): 40 s on 16 vCPUs (AMD EPYC).", "r²SCAN single point with band energies, 2 runs (14 atoms, bands at 1 k-point): 8 s (48 k-points) and 16 s (75 k-points) on 4 vCPUs (AMD EPYC).", "r²SCAN single point with band energies (42 atoms, 16 k-points, bands at 13 k-points, cell with vacuum): 39 s on 16 vCPUs (AMD EPYC).", "HSE06 single point (84 atoms, 6 k-points, cell with vacuum): 85 min on 32 vCPUs (AMD EPYC).", "HSE06 single point, 3 runs (28 atoms, cell with vacuum): from 4.7 min (9 k-points) to 13 min (12 k-points) on 16 vCPUs (AMD EPYC), summing to 24 min.", "Together these used 83 vCPU-hours.", "These runs were for 8 cuts of its faces together."]}}